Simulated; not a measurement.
{"formula": "C19H11BrN2O3", "space_group": "P-1", "property": "relaxed structure and formation energy", "method": {"name": "r²SCAN+rVV10", "program": "dft", "known_error": "On molecular and organic crystals with hydrogen in our tests, none with a Hubbard U, it put 14 formation energies 0.1 eV per atom below their measured enthalpies, and made volumes 5% too small, on average. Its competing phases and elements may have used any of our builds. Put on one zero, their energies agreed within 0.13 meV per atom in nine of ten, but about one magnetic run in fifty ended in another state."}, "notes": ["The hull is built from a list of measured and predicted phases of these elements, in the same method. Most of those were relaxed by a learned potential and then loosely by DFT, which in a few left the potential's cell as it was.", "The formation energy leaves out zero-point energy, which matters with so much hydrogen, and in our tests those of compounds rich in N–H bonds lay 0.06 to 0.19 eV per atom below their measured enthalpies.", "The cohesive energy is relative to free atoms, and not to free molecules.", "An organic compound can lie far above the hull and still keep, since its bonds change only over high barriers.", "The groups are judged by their atoms' distances, and leave out bonds to metals.", "A label such as C1 counts that element's sites, in the structure's order.", "The formation energy is relative to graphite, H₂ molecules, O₂ molecules, N₂ molecules and solid Br₂.", "Our list of phases has no other structure of this formula, so none was compared.", "In a crystal of molecules, the gap in r²SCAN+rVV10 was typically 35 to 45% narrower than by G₀W₀ in our tests."], "structure": {"cell": {"a": 7.794, "b": 10.825, "c": 11.218, "alpha": 114.68, "beta": 104.76, "gamma": 98.27}, "sites": [["C", "2i", 0.0397, 0.3197, 0.304], ["C", "2i", 0.0431, 0.9662, 0.7688], ["C", "2i", 0.0457, 0.3224, 0.637], ["C", "2i", 0.0673, 0.4654, 0.3377], ["C", "2i", 0.0706, 0.4707, 0.6554], ["C", "2i", 0.0649, 0.3553, 0.8782], ["C", "2i", 0.1347, 0.1071, 0.253], ["C", "2i", 0.1372, 0.7552, 0.7178], ["C", "2i", 0.1455, 0.3264, 0.7755], ["C", "2i", 0.1595, 0.7503, 0.4178], ["C", "2i", 0.1769, 0.2492, 0.2895], ["C", "2i", 0.1546, 0.3572, 1.0031], ["C", "2i", 0.1801, 0.8983, 0.7548], ["C", "2i", 0.2223, 0.8959, 0.4665], ["C", "2i", 0.2454, 0.5489, 0.6679], ["C", "2i", 0.2898, 0.6772, 0.411], ["C", "2i", 0.3172, 0.2997, 0.7997], ["C", "2i", 0.3259, 0.3301, 0.0284], ["C", "2i", 0.4035, 0.3015, 0.925], ["H", "2i", 0.0702, 0.6263, 0.1402], ["H", "2i", 0.0739, 0.0771, 0.7955], ["H", "2i", 0.1076, 0.2646, 0.5611], ["H", "2i", 0.0892, 0.3778, 0.0812], ["H", "2i", 0.2402, 0.0521, 0.2431], ["H", "2i", 0.3145, 0.3082, 0.3087], ["H", "2i", 0.3177, 0.9535, 0.7699], ["H", "2i", 0.3804, 0.2743, 0.7205], ["H", "2i", 0.3956, 0.331, 0.1255], ["H", "2i", 0.4547, 0.3442, 0.5706], ["H", "2i", 0.466, 0.1713, 0.5247], ["O", "2i", 0.2413, 0.5335, 0.3604], ["O", "2i", 0.2715, 0.6888, 0.6993], ["O", "2i", 0.3748, 0.5012, 0.6505], ["N", "2i", 0.2793, 0.0169, 0.507], ["N", "2i", 0.4717, 0.7276, 0.4508], ["Br", "2i", 0.366, 0.7432, 0.0482]], "relaxed_in": "r²SCAN+rVV10", "before_relaxation": {"source": "a measured one from the Crystallography Open Database", "space_group": "P-1", "cell": {"a": 8.009, "b": 11.045, "c": 11.59, "alpha": 113.25, "beta": 105.85, "gamma": 97.89}, "sites": [["C", "2i", 0.036, 0.3268, 0.303], ["C", "2i", 0.0461, 0.9528, 0.7712], ["C", "2i", 0.0468, 0.3204, 0.6398], ["C", "2i", 0.0632, 0.4705, 0.3362], ["C", "2i", 0.0693, 0.4651, 0.656], ["C", "2i", 0.0792, 0.3545, 0.877], ["C", "2i", 0.1266, 0.1172, 0.2498], ["C", "2i", 0.1362, 0.7466, 0.7183], ["C", "2i", 0.1496, 0.3216, 0.7741], ["C", "2i", 0.1568, 0.7493, 0.4129], ["C", "2i", 0.1697, 0.2563, 0.2869], ["C", "2i", 0.1738, 0.3565, 0.9987], ["C", "2i", 0.1794, 0.8864, 0.7553], ["C", "2i", 0.22, 0.8947, 0.462], ["C", "2i", 0.242, 0.5431, 0.6684], ["C", "2i", 0.2835, 0.6785, 0.407], ["C", "2i", 0.3138, 0.2889, 0.7954], ["C", "2i", 0.3369, 0.325, 0.0201], ["C", "2i", 0.4066, 0.2919, 0.918], ["H", "2i", 0.0311, 0.6249, 0.1357], ["H", "2i", 0.0727, 0.0463, 0.7965], ["H", "2i", 0.0966, 0.2708, 0.5725], ["H", "2i", 0.1259, 0.3795, 0.0666], ["H", "2i", 0.2134, 0.0701, 0.2388], ["H", "2i", 0.285, 0.303, 0.3012], ["H", "2i", 0.294, 0.9339, 0.769], ["H", "2i", 0.3619, 0.265, 0.7276], ["H", "2i", 0.3986, 0.3259, 0.1012], ["H", "2i", 0.47, 0.332, 0.567], ["H", "2i", 0.491, 0.194, 0.533], ["O", "2i", 0.2357, 0.5368, 0.3571], ["O", "2i", 0.2692, 0.6807, 0.6998], ["O", "2i", 0.3675, 0.4958, 0.6508], ["N", "2i", 0.2758, 0.0114, 0.5005], ["N", "2i", 0.4631, 0.7263, 0.4443], ["Br", "2i", 0.3706, 0.7571, 0.0586]]}}, "values": {"formation_energy_eV_per_atom": -0.093, "energy_above_hull_meV_per_atom": 298, "cohesive_energy_eV_per_atom": 5.42, "band_gap_eV": 2.3, "gap_is_direct": false, "least_direct_gap_eV": 2.31, "density_g_per_cm3": 1.65, "volume_Å3_per_atom": 11.07, "magnetic_order": "none", "covalent_groups_of_non_metals_per_formula_unit": {"C19H11BrN2O3": 1}, "dimensions_of_bonding": 0, "is_polar": false, "nearest_neighbours_Å": {"H–N": 1.02, "C–H": 1.08, "C–N": 1.16, "C–O": 1.22, "C–C": 1.36, "C–Br": 1.91}, "neighbours": {"C1, C5 and C10": "3 C at 1.36 to 1.51 Å", "C2, C6, C7, C11, C12, C13, C17 and C18": "1 H at 1.08 Å and 2 C at 1.38 to 1.40 Å (C–C–C 118 to 121°)", "C3": "1 H at 1.10 Å and 3 C (2 at 1.51 and 1 at 1.53 Å)", "C4 and C8": "1 O at 1.35 to 1.36 Å and 2 C at 1.36 to 1.43 Å", "C9": "3 C (2 at 1.39 and 1 at 1.53 Å)", "C14": "1 N at 1.16 Å and 1 C at 1.39 Å (N–C–C 178°)", "C15": "2 O at 1.22 and 1.37 Å and 1 C at 1.44 Å", "C16": "1 N at 1.33 Å, 1 O at 1.37 Å and 1 C at 1.37 Å", "C19": "2 C at 1.39 Å (122° apart) and 1 Br at 1.91 Å", "H1, H2, H3, H4, H5, H6, H7, H8 and H9": "1 C at 1.08 to 1.10 Å", "H10": "1 N at 1.02 Å, facing 1 O at 1.84 Å (N–H···O 165°)", "H11": "1 N at 1.02 Å, facing 1 N at 1.96 Å (N–H···N 157°)", "O1 and O2": "2 C at 1.35 to 1.37 Å (119 to 122° apart)", "O3": "1 C at 1.22 Å", "N1": "1 C at 1.16 Å", "N2": "2 H at 1.02 Å (118° apart) and 1 C at 1.33 Å", "Br": "1 C at 1.91 Å"}, "lowest_mixture_of_other_formulas": [{"formula": "C", "share_of_atoms": 0.514}, {"formula": "(NH4)2CO3·H2O", "space_group": "Pnma", "share_of_atoms": 0.236, "formation_energy_eV_per_atom": -0.855, "structure_is_from": "OQMD"}, {"formula": "NH4Br", "space_group": "P-43m", "share_of_atoms": 0.167, "formation_energy_eV_per_atom": -0.6, "structure_is_from": "the Materials Project"}, {"formula": "H2O", "space_group": "R-3", "share_of_atoms": 0.083, "formation_energy_eV_per_atom": -1.067, "structure_is_from": "the Materials Project"}], "energy_above_that_mixture_meV_per_atom": 298}, "measured": ["Measured at an unlisted temperature: a = 8.009 Å, b = 11.045 Å, c = 11.590 Å, α = 113.25°, β = 105.85° and γ = 97.89° (Journal of Organic Chemistry, 2012; COD 4026884). The relaxed volume is 8.4% smaller. In the measured cell, the relaxed fractional coordinates put every atom but H within 0.18 Å of its measured place, and every H within 0.38 Å. A measured place of H is often rough, above all where it was found with X-rays, which hardly see H and put it too near the atom that it is bonded to."], "notes_on_the_results": {"notes": ["DFT reaches this structure both by itself and after a learned potential has taken the relaxation's first steps. No distortion of lower symmetry was looked for, except any that an order of spins or orbitals brings, so the crystal may be unstable against one.", "Its volume ends 8% smaller than in the measured structure from which it began. The calculation leaves out thermal and zero-point expansion.", "The strongest bonds, judged by their lengths, form separate C₁₉H₁₁O₃N₂Br groups, and the shortest contact between those is H–O at 1.84 Å. Between atoms other than H it is O–N at 2.84 Å.", "No moments survive from a start with parallel spins.", "The band gap is indirect, from the zone-boundary point k = (0, 0, 0.5) to Γ. The least direct gap lies at Γ. Here k is in the reciprocal axes of the conventional cell."]}, "run_times": {"relaxation_and_ground_state": ["The learned potential PET-MAD, first guess at the structure, which DFT may not use (72 atoms): 64 s on 4 vCPUs (AMD EPYC).", "r²SCAN+rVV10 single point, 2 runs (72 atoms, 12 k-points, spin-polarised): 11 to 17 s each on 16 vCPUs.", "r²SCAN+rVV10 relaxation, 5 runs (72 atoms): from 12 s (12 k-points, 2 steps) to 65 s (12 k-points, 14 steps) on 16 vCPUs (Intel Xeon), summing to 3.2 min.", "r²SCAN+rVV10 single point with band energies, 2 runs (72 atoms, 12 k-points): 18 s (bands at 64 k-points) and 24 s (bands at 22 k-points) on 16 vCPUs.", "Together these used 74 vCPU-minutes."]}}